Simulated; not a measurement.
{"formula": "Sr2PdAu3Ga4", "space_group": "P-4m2", "property": "electric field gradients and quadrupole couplings", "method": {"name": "r²SCAN", "program": "our DFT code", "known_error": "These runs use's own PAW data, which differ from the ground state's."}, "notes": ["The gradients are for atoms at rest. Vzz is the tensor's principal value of largest size. A coupling is the size of eQVzz/h, for the isotope's tabulated quadrupole moment Q (Stone, IAEA, INDC(NDS)-0833, 2021). A site's number counts its element's sites in the structure's order.", "Spin–orbit coupling is left out, which can move the gradients at and beside Au. In our tests it moved some heavy elements' by next to nothing, and Bi's in Bi₂Se₃ by over half."], "caution": "Some of these results are doubtful; see the notes after them.", "structure": {"cell": {"a": 4.483, "c": 10.469}, "sites": [["Sr", "2g", 0, 0.5, 0.2476], ["Pd", "1a", 0, 0, 0], ["Au", "1b", 0.5, 0.5, 0], ["Au", "2g", 0, 0.5, 0.6335], ["Ga", "1c", 0.5, 0.5, 0.5], ["Ga", "1d", 0, 0, 0.5], ["Ga", "2g", 0, 0.5, 0.8815]], "relaxed_in": "r²SCAN", "starting_structure": "a calculated one from the Alexandria database"}, "values": {"sites": {"Sr": {"Vzz_1e21_V_per_m2": 1.07, "asymmetry": 0.66, "isotope": "87Sr", "quadrupole_coupling_size_MHz": 7.9, "highest_NQR_line_MHz": 1.27}, "Pd": {"Vzz_1e21_V_per_m2": 7.13, "asymmetry": 0.0, "isotope": "105Pd", "quadrupole_coupling_size_MHz": 114, "highest_NQR_line_MHz": 34.2}, "Au1": {"Vzz_1e21_V_per_m2": 13.5, "asymmetry": 0.0, "Vzz_axis": "along c", "isotope": "197Au", "quadrupole_coupling_size_MHz": 179, "highest_NQR_line_MHz": 89.5}, "Au2": {"Vzz_1e21_V_per_m2": -1.56, "asymmetry": 0.08, "Vzz_axis": "along c (towards a neighbouring Ga)", "isotope": "197Au", "quadrupole_coupling_size_MHz": 20.6, "highest_NQR_line_MHz": 10.3}, "Ga1": {"Vzz_1e21_V_per_m2": -3.54, "asymmetry": 0.0, "isotope": "69Ga", "quadrupole_coupling_size_MHz": 14.6, "highest_NQR_line_MHz": 7.32}, "Ga2": {"Vzz_1e21_V_per_m2": -3.77, "asymmetry": 0.0, "isotope": "69Ga", "quadrupole_coupling_size_MHz": 15.6, "highest_NQR_line_MHz": 7.8}, "Ga3": {"Vzz_1e21_V_per_m2": 1.14, "asymmetry": 0.77, "isotope": "69Ga", "quadrupole_coupling_size_MHz": 4.71, "highest_NQR_line_MHz": 2.58}}}, "ground_state": {"method": "r²SCAN", "program": "our DFT code", "energy_above_hull_meV_per_atom": 2, "magnetic_order": "none"}, "notes_on_the_results": {"notes": ["At Au2, a coarser mesh of k-points changes the gradient by 10%.", "By Löwdin's projections in our DFT code, Au1's d orbitals hold 9.58 electrons, and dxy + dx²−y² − (dxz + dyz)/2 − dz² is −0.03, with z along the axis of Vzz; Au2's d orbitals hold 9.56 electrons, and dxy + dx²−y² − (dxz + dyz)/2 − dz² is −0.01, with z along the axis of Vzz. These counts move charge from anions to cations, so they compare only between sites with like neighbours, and to about 0.03 electron. A positive imbalance makes Vzz more positive, but uneven p orbitals, which aren't counted, often outweigh it.", "The gradient at Pd is what is left of large parts that cancel. In our repeats of gradients over 0.3 × 10²¹ V/m² that passed our other checks, our DFT code's and VASP's sizes differed by over a quarter at 3 of 36 sites of Pd.", "The gradient at Au1 and Au2 is less sure than the known error says. Those of linear gold(I) were 11 to 38% too small, and those of square-planar gold(III) up to 1.9 mm/s off, most of all where the measured one is near zero.", "At Sr, Pd, Ga1, Ga2 and Ga3, a coarser mesh of k-points may change the gradient by up to a quarter, or by 0.04 × 10²¹ V/m² where it is small."]}, "run_times": {"this_property": ["Our DFT code, r²SCAN single point with electric field gradients (10 atoms, 1,960 k-points): 5.0 min on 4 vCPUs (Intel Xeon).", "Our DFT code, r²SCAN single point with electric field gradients on a coarser k-mesh as a check (10 atoms, 864 k-points): 55 s on 4 vCPUs (Intel Xeon).", "Our DFT code, r²SCAN single point (10 atoms, 432 k-points): 53 s on 4 vCPUs (AMD EPYC).", "Together these used 27 vCPU-minutes."]}}